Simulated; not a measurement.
{"formula": "PbLu2Br2", "space_group": "R-3m", "property": "refractive index and optical absorption", "method": {"name": "r²SCAN+rVV10 by independent particles, moved to HSE06's gap, without excitons, local fields, phonons or spin–orbit coupling", "program": "dft", "known_error": "In our test on PbTe, whose gap spin–orbit coupling nearly closes, this method falsely made it a solar cell of 28% efficiency."}, "notes": ["Local fields would lower the index and the absorption most for light polarised perpendicular to its layers. In our tests on four layered semiconductors, that index less the one within the layers was 0.2 to 0.6 too high, so a large birefringence may be half the real one, and a small one many times too small or of the wrong sign. If p, d or f levels of Pb form a band edge, spin–orbit coupling mixes them, which can shrink the spread between polarisations.", "The onsets share the error of HSE06's gap. In our tests on ten halides of Tl or Pb, HSE06 without spin–orbit coupling missed the measured gap by 0.3 eV on average, either way.", "In our tests on five halides of Tl or Pb, HSE06's gap with the coupling was 0.4 to 1.0 eV narrower than the measured one.", "Coordinates of k are in the reciprocal axes of the conventional cell.", "The remaining notes are on the crystal's structure and ground state.", "Without spin–orbit coupling, the gap in r²SCAN+rVV10 of a compound of Pb, Bi or Po can be far wider than the real one, as it is in PbTe and Bi₂Te₃.", "With spin–orbit coupling a gap in r²SCAN+rVV10 is usually too narrow, so it needn't be nearer the real one than the gap without."], "caution": "Some of these results are doubtful; see the notes after them.", "values": {"refractive_index_at_long_wavelengths": 3.4, "electronic_permittivity": 11.7, "refractive_index_at_589_nm": 2.11, "refractive_index_at_589_nm_by_polarisation": {"across c": 1.37, "along c": 3.58}, "birefringence_at_long_wavelengths": 0.896, "birefringence_at_589_nm": 2.203, "abbe_number": null, "onset_of_direct_absorption_at_1_per_μm_eV": 1.07, "onset_above_band_gap_eV": 0.78, "onset_of_direct_absorption_at_10_per_μm_eV": 1.11, "direct_absorption_at_589_nm_per_μm": 27, "efficiency_of_an_ideal_solar_cell_0.5_μm_thick_by_direct_absorption_percent": 2.6}, "structure": {"cell": {"a": 4.203, "c": 29.17}, "sites": [["Lu", "6c", 0, 0, 0.3913], ["Pb", "3a", 0, 0, 0], ["Br", "6c", 0, 0, 0.2189]], "relaxed_in": "r²SCAN+rVV10", "starting_structure": "a guess, made by putting other elements into a structure that a learned potential had relaxed, and scaling its cell"}, "ground_state": {"method": "r²SCAN+rVV10", "program": "dft", "energy_above_hull_meV_per_atom": 79, "magnetic_order": "none"}, "notes_on_the_results": {"notes": ["Spin–orbit coupling takes much of HSE06's gap, so this spectrum, which lacks it, may be far from the real one.", "Every transition is moved up by 0.24 eV, which makes the least direct gap 1.07 eV, as in HSE06. The band gap in HSE06 is 0.29 eV, and without phonons nothing is absorbed between the two.", "The transition across r²SCAN+rVV10's least direct gap, at the zone-boundary point k = (0, 0.5, 1), is allowed: its Kane energy 2|p|²/m is 1.90 eV, as a mean over polarisations (2.8 across c and 0.00 along c).", "Some polarisation reaches 1 per μm at 1.07 eV, and at 1.79 eV all of them do, a spread of 0.72 eV. By axis, it is first reached at 1.07 eV across c and 1.79 eV along c.", "Up to 8 eV, the mean ε₂, smoothed by 0.1 eV, has peaks of 15 at 1.3 eV, 6.6 at 3.9 eV, 8.6 at 5.3 eV and 6.7 at 6.9 eV.", "Light of 589 nm lies above the direct gap, so the index there is the real part of a complex one, which we haven't tested and which can change fast with the wavelength. The mean index doesn't rise from 656 nm to 486, where it is 2.42 and 2.37, so it has no Abbe number.", "The mean indices, the absorption, its onsets and the efficiency are from n and k averaged over the three principal polarisations, whose permittivities are the eigenvalues of the complex tensor. The electronic permittivity is the mean of those eigenvalues in the static limit, and so needn't be the mean index squared. At 589 nm the three polarisations have indices of 1.37, 1.37 and 3.58, and coefficients 4πk/λ of 36, 36 and 7.6 per μm. Where the polarisations differ much, a real film or powder can be far from their mean, depending on its grains' size and orientation. Strong transitions at lower photon energies push at least one polarisation's ε₁ near or below zero there. Local fields and those transitions' lifetimes would move and weaken that resonance, so the values at this wavelength are only rough.", "Sunlight (AM1.5G) offers 69.0 mA/cm² above the band gap of 0.29 eV, of which a film 500 nm thick on a mirror, with no reflection at its front, absorbs 44.8 by direct transitions. With only the radiative loss of a perfect absorber with that gap, a film's efficiency would be 2.6%. With so indirect a gap a real film also absorbs with a phonon's help, as silicon does, and could be far more efficient.", "Spin–orbit coupling, which is left out, leaves little or no band gap, and may move the onsets too. A solar cell's efficiency could be far from this one.", "The remaining notes are on the crystal's structure and ground state.", "Spin–orbit coupling takes the ground state's density of states at the Fermi level from 0.00 to 0.08 per eV per atom. The states at the Fermi level with the coupling are only rough, and may be far too few, since their tetrahedra aren't corrected for the bands' curvature."]}, "run_times": {"this_property": ["HSE06 single point with band energies (5 atoms, 100 k-points, bands at 2 k-points): 21 s on 16 vCPUs (Intel Xeon).", "r²SCAN+rVV10 single point with independent-particle optics (5 atoms, 338 k-points, 169-point k-mesh for the optics, 76 bands, k·p interpolation between the k-points): 30 s on 4 vCPUs (Intel Xeon).", "r²SCAN+rVV10 single point with independent-particle optics (5 atoms, 338 k-points, 1 k-point for the optics, 19 empty bands): 19 s on 4 vCPUs (Intel Xeon).", "Together these used 8.9 vCPU-minutes."]}}